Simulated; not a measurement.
{"formula": "Co2Ta4Se13", "space_group": "C2/m", "property": "orbital make-up of the electronic states", "method": {"name": "r²SCAN+rVV10, with Löwdin's projections of the states", "program": "our DFT code", "known_error": "In our tests on 61 crystals, our DFT code and VASP agreed within 0.05 eV on a centre and 1 point on a share nine times in ten, but another choice of orbitals often changes a share by 10 to 60% of itself, and typically moves a centre by 0.1 eV, or by 0.3 for an early metal's d and 0.7 for a metal's p."}, "notes": ["Our DFT code projects the states on free atoms' orbitals, made orthogonal by Löwdin's method, and our own script averages over energy, so counts and shares are approximate.", "A shell's centre is the mean energy of the middle 80% of its filled states, over all its element's atoms, and its marks are the means around their 10% and 90% points. Its count includes its share of the bonds, so a formally empty shell has one too.", "Energies are from the Fermi level, and states are counted down to −12 eV, or −17 for Ta 5d and Se 4p. A shell may have gaps between its marks, so its centre is a mean and needn't be a level. Weight in a distant band can pull a mark far out, and the centre too.", "Densities of states are of both spins, and are converged to about 5%, except beside narrow peaks and in dips. Those at the Fermi level are averaged over about 0.1 eV, so beside a steep edge they take in its tail.", "The rest of the states lies in shells that aren't named, such as most elements' outer s, or in no orbital, as between the atoms. Most metals' empty p shells aren't projected on, so their neighbours' counts and shares take in part of that weight.", "These states are calculated without spin–orbit coupling, which would split Se 4p and Ta 5d."], "caution": "The crystal's structure or ground state is in some doubt; see the notes after the results.", "structure": {"cell": {"a": 13.161, "b": 3.399, "c": 19.562, "beta": 108.05}, "sites": [["Co", "4i", 0.2328, 0, 0.2859], ["Ta", "4i", 0.2556, 0, 0.5908], ["Ta", "4i", 0.3683, 0, 0.8402], ["Se", "2a", 0, 0, 0], ["Se", "4i", 0.0266, 0, 0.8727], ["Se", "4i", 0.1295, 0, 0.4534], ["Se", "4i", 0.1799, 0, 0.7584], ["Se", "4i", 0.2012, 0, 0.0832], ["Se", "4i", 0.3782, 0, 0.3932], ["Se", "4i", 0.3962, 0, 0.7133]], "relaxed_in": "r²SCAN+rVV10", "starting_structure": "a calculated one from the Open Quantum Materials Database"}, "values": {"filled_shells": {"Co 3d": {"electrons_per_atom": 7.8, "centre_eV": -2.12, "lower_mark_eV": -4.3, "upper_mark_eV": -1.1}, "Ta 5d": {"electrons_per_atom": 3.9, "centre_eV": null, "lower_mark_eV": null, "upper_mark_eV": -1.1}, "Se 4p": {"electrons_per_atom": 4.3, "centre_eV": -3.68, "lower_mark_eV": -6.0, "upper_mark_eV": -1.4}}, "states_at_the_fermi_level_per_eV_per_atom": 0.084, "mean_states_per_eV_per_atom_in_ranges_from_the_fermi_level": {"−1.5 to 0 eV": 0.53, "−0.3 to 0 eV": 0.098, "0 to 0.3 eV": 0.085, "0 to 1.5 eV": 0.44}, "shares_at_the_fermi_level_percent": {"Se 4p": 52, "Ta 5d": 40, "Co 3d": 5, "the rest": 4}, "states_at_the_fermi_level_per_eV_per_atom_of_its_element": {"Co 3d": 0.038, "Ta 5d": 0.16, "Se 4p": 0.063}}, "ground_state": {"method": "r²SCAN+rVV10", "program": "our DFT code", "energy_above_hull_meV_per_atom": 50, "magnetic_order": "none"}, "notes_on_the_results": {"notes": ["Part of Ta 5d lies far down, among the s bands, which pull its lower mark down to −9.5 eV, and can pull its centre too, which comes out at −3.57 eV, so neither is given as a value.", "Within 1.5 eV of the Fermi level the density of states, per eV and atom and averaged over about 0.1 eV, is highest (1.13) at −1.45 eV. Within 1.5 eV of the Fermi level it is lowest (0.054) at +0.05 eV.", "The remaining notes are on the crystal's structure and ground state.", "The ground state's bands, in r²SCAN+rVV10, touch or overlap only slightly, and that functional can close a real gap."]}, "run_times": {"this_property": ["Our DFT code, r²SCAN+rVV10 single point with density of states (19 atoms, 11×11×11 k-mesh, 20×20×20 k-mesh for the density of states): 26 min on 16 vCPUs (Intel Xeon)."]}}